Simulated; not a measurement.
{"formula": "CeMoO4Cl", "space_group": "Pc", "property": "relaxed structure and ground state", "method": {"name": "MS2", "program": "VASP 6.6.1", "in_general": "The crystal is relaxed with density functional theory in VASP, a plane-wave PAW code, using MS2, a meta-GGA functional, with spin. DFT starts from a learned potential's guess (PET-MAD or PET-OMat) where that lies near the starting structure, and from the starting structure too where the guess goes far. A few collinear magnetic orders are tried wherever a moment survives, and the relaxation keeps the starting symmetry unless such an order lowers it. All this is at 0 K, for perfectly ordered crystals, without zero-point energy, spin–orbit coupling, a Hubbard U or long-range dispersion forces. VASP gives the energies, forces and stresses, and our own optimiser moves the atoms and the cell, with the stress corrected for the finite cutoff. In our tests, runs on one structure settled in states up to 0.17 eV per atom apart, and volumes were up to 8% too small."}, "notes": ["Ce's 4f electrons are in the valence. Functionals often place such levels poorly, and we haven't tested MS2 on them."], "structure": {"cell": {"a": 9.569, "b": 5.838, "c": 7.866, "beta": 90.05}, "sites": [["Ce", "2a", 0, 0.0549, 0], ["Ce", "2a", 0.4202, 0.4442, 0.2487], ["Mo", "2a", 0.566, 0.002, 0.0335], ["Mo", "2a", 0.8541, 0.4942, 0.7829], ["O", "2a", 0.4747, 0.2704, 0.5276], ["O", "2a", 0.481, 0.2627, 0.9668], ["O", "2a", 0.5522, 0.0679, 0.2541], ["O", "2a", 0.6744, 0.5061, 0.2458], ["O", "2a", 0.7458, 0.0147, 0.4991], ["O", "2a", 0.8671, 0.4299, 0.0039], ["O", "2a", 0.9406, 0.2298, 0.2783], ["O", "2a", 0.9446, 0.2376, 0.7174], ["Cl", "2a", 0.1898, 0.4835, 0.9958], ["Cl", "2a", 0.2303, 0.0123, 0.2488]], "relaxed_in": "MS2", "starting_structure": "a measured one from the Crystallography Open Database", "before_relaxation": {"space_group": "Pc", "cell": {"a": 9.551, "b": 5.793, "c": 7.95, "beta": 90.01}, "sites": [["Ce", "2a", 0, 0.0497, 0], ["Ce", "2a", 0.414, 0.4504, 0.2494], ["Mo", "2a", 0.5642, 0.002, 0.0349], ["Mo", "2a", 0.8492, 0.4941, 0.7833], ["O", "2a", 0.4694, 0.2714, 0.5238], ["O", "2a", 0.4751, 0.2634, 0.9682], ["O", "2a", 0.5465, 0.0702, 0.2514], ["O", "2a", 0.6711, 0.4984, 0.2404], ["O", "2a", 0.7446, 0.0269, 0.5009], ["O", "2a", 0.8568, 0.4391, 0.0015], ["O", "2a", 0.9351, 0.2304, 0.2746], ["O", "2a", 0.9403, 0.239, 0.7199], ["Cl", "2a", 0.1822, 0.4896, 0.9986], ["Cl", "2a", 0.2301, 0.0092, 0.2474]]}}, "values": {"volume_Å3_per_atom": 15.69, "density_g_per_cm3": 5.07, "formation_energy_eV_per_atom": -2.551, "band_gap_eV": 0.68, "least_direct_gap_eV": 0.68, "magnetic_order": "ferromagnetic", "net_spin_moment_μB_per_formula_unit": 1.0, "largest_atomic_spin_moment_μB": 0.93}, "measured": ["Measured at 297 K: a = 9.551 Å, b = 5.793 Å, c = 7.950 Å and β = 90.01° (Jiao et al., Dalton Transactions, 2023; COD 7714750). The relaxed volume is 0.1% smaller. In the measured cell, the relaxed fractional coordinates put every atom within 0.08 Å of its measured place."], "notes_on_the_results": {"notes": ["Relaxed CeMoO₄Cl: space group Pc, 28 atoms in the primitive cell, 15.69 Å³ per atom, 5.07 g/cm³", "Neighbours: Ce1 and Ce2 have 6 O at 2.46 to 2.53 Å and 3 Cl at 2.96 to 3.11 Å [1 more Cl at 3.78 to 3.80 Å]. Mo1 and Mo2 have 5 O (4 at 1.74 to 1.82 and 1 at 2.24 Å) [distorted MoO₅ trigonal bipyramid]. O1, O2, O7 and O8 have 1 Mo at 1.80 to 1.82 Å and 2 Ce at 2.46 to 2.53 Å. O3 and O6 have 2 Mo (1 at 1.78 and 1 at 2.24 Å) (155 to 156° apart) and 1 Ce at 2.53 Å. O4 and O5 have 1 Mo at 1.74 Å and 1 Ce at 2.46 to 2.47 Å. Cl1 and Cl2 have 3 Ce at 2.96 to 3.11 Å. The shortest Ce–Mo distance is 3.38 Å, Mo–Mo 3.93 Å and Ce–Ce 3.99 Å.", "DFT ends in this structure from the starting structure.", "Formation energy: −2.551 eV per atom, from fcc Ce (space group Fm-3m), bcc Mo (space group Im-3m), O₂ molecules and Cl₂ molecules.", "Magnetism: undecided, since the lowest states are too close to rank with confidence. One has opposed spins and no net moment, and the results here are for another, which is ferromagnetic, with a net moment of 1.00 μB per formula unit (μ₀M = 0.106 T). The moments within atomic spheres, whose radii are about 0.4 of each atom's shortest bond and so grow with it, are Ce1 0.93, Ce2 0.93 μB.", "This is the lowest state found from eight collinear starts. On the structure to which parallel spins first relaxed, rougher runs with fewer k-points give the states these energies in meV per Ce, by the share of pairs that are opposed: parallel, 0; none of Ce1–Ce1 at 3.93 Å, all of Ce1–Ce2 at 4.89 Å and none at 6.27 Å, +0.6; none of Ce1–Ce1 at 3.93 Å, none of Ce1–Ce2 at 4.89 Å and all at 6.27 Å, +0.8; all of Ce1–Ce1 at 3.93 Å, all of Ce1–Ce2 at 4.89 Å and none at 6.27 Å, +4.8. With each relaxed and with the full k-points, the best other state (none of Ce1–Ce1 at 3.93 Å, all of Ce1–Ce2 at 4.89 Å and all at 6.27 Å) lies 0.1 meV per Ce higher. In the rougher runs, an opposed order at +4.8 meV per Ce has a gap in MS2 that is 0.08 eV wider than parallel spins'. The list leaves out further states, from +2.5 up.", "Band gap (MS2): 0.68 eV, direct, at a point near k = (0.5, 0.19, 0). Both edges belong to the majority spin. The valence bands are as high at the zone-boundary point k = (0.5, 0.5, 0), to within 0.01 eV. Here k is in the reciprocal axes of the conventional cell."]}, "run_times": {"this_calculation": ["The learned potential PET-MAD, first guess at the structure, which DFT may not use (28 atoms): 16 s on 4 vCPUs (AMD EPYC).", "VASP, MS2 single point, 3 runs (28 atoms, light settings): from 51 min (12 k-points, spin-polarised) to 4.3 h (24 k-points) on 4 vCPUs (AMD EPYC), summing to 7.3 h.", "VASP, MS2 single point, 12 runs (spin-polarised): from 15 min (28 atoms, 24 k-points, light settings) to 3.6 h (28 atoms, 64 k-points) on 16 vCPUs, summing to 17 h.", "The learned potential PET-OMat, finite-difference Hessian to precondition DFT's relaxation, 6 runs (28 atoms): 13 to 22 s each on 4 vCPUs, summing to 1.7 min.", "VASP, MS2 relaxation, unfinished (28 atoms, 48 k-points, spin-polarised): 10 h on 32 vCPUs (AMD EPYC).", "VASP, MS2 relaxation, 2 runs (28 atoms, spin-polarised, 7 steps): 82 min (12 k-points) and 5.1 h (24 k-points) on 16 vCPUs.", "VASP, MS2 relaxation, 3 runs (28 atoms, 48 k-points, spin-polarised): from 1.8 h (7 steps) to 4.7 h (8 steps) on 32 vCPUs (AMD EPYC), summing to 11 h.", "VASP, MS2 single point, unfinished (56 atoms, 24 k-points, spin-polarised): 6.0 h on 16 vCPUs (AMD EPYC).", "VASP, MS2 single point with band energies (28 atoms, 48 k-points, bands at 136 k-points, spin-polarised): 2.3 h on 16 vCPUs (AMD EPYC).", "Together these used 1194 vCPU-hours."]}}